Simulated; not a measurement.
{"formula": "C10H18CdN4O8", "space_group": "C2/m", "property": "relaxed structure and formation energy", "method": {"name": "r²SCAN+rVV10", "program": "dft", "known_error": "On molecular and organic crystals with hydrogen in our tests, none with a Hubbard U, it put 14 formation energies 0.1 eV per atom below their measured enthalpies, and made volumes 5% too small, on average. Its competing phases and elements may have used any of our builds. Put on one zero, their energies agreed within 0.13 meV per atom in nine of ten, but about one magnetic run in fifty ended in another state."}, "notes": ["The hull is built from a list of measured and predicted phases of these elements, in the same method. Most of those were relaxed by a learned potential and then loosely by DFT, which in a few left the potential's cell as it was.", "The formation energy leaves out zero-point energy, which matters with so much hydrogen, and in our tests those of compounds rich in N–H bonds lay 0.06 to 0.19 eV per atom below their measured enthalpies.", "The cohesive energy is relative to free atoms, and not to free molecules.", "An organic compound can lie far above the hull and still keep, since its bonds change only over high barriers.", "The groups are judged by their atoms' distances, and leave out bonds to metals.", "A label such as N1 counts that element's sites, in the structure's order.", "The formation energy is relative to N₂ molecules, H₂ molecules, hcp Cd, graphite and O₂ molecules.", "Our list of phases has no other structure of this formula, so none was compared.", "In a crystal of molecules, the gap in r²SCAN+rVV10 was typically 35 to 45% narrower than by G₀W₀ in our tests."], "values": {"formation_energy_eV_per_atom": -0.564, "energy_above_hull_meV_per_atom": 132, "cohesive_energy_eV_per_atom": 4.53, "band_gap_eV": 4.54, "gap_is_direct": false, "least_direct_gap_eV": 4.63, "density_g_per_cm3": 2.0, "volume_Å3_per_atom": 8.79, "magnetic_order": "none", "covalent_groups_of_non_metals_per_formula_unit": {"C5H5N2O2": 2, "H2O": 4}, "dimensions_of_bonding": 0, "is_polar": false, "nearest_neighbours_Å": {"H–O": 0.98, "N–H": 1.03, "H–C": 1.08, "C–O": 1.26, "N–C": 1.33, "C–C": 1.4, "N–Cd": 2.31}, "neighbours": {"N1": "1 C at 1.33 Å, 1 N at 1.36 Å (C–N–N 106°) and 1 Cd at 2.31 Å", "N2": "1 H at 1.03 Å, 1 C at 1.34 Å and 1 N at 1.36 Å (C–N–N 113°)", "H1, H3 and H4": "1 C at 1.08 to 1.09 Å", "H2": "1 N at 1.03 Å, facing 1 O at 1.77 Å (N–H···O 165°)", "H5": "1 O at 0.99 Å, facing 1 O at 1.68 Å (O–H···O 172°)", "H6": "1 O at 0.98 Å, facing 1 O at 1.78 Å (O–H···O 163°)", "Cd": "2 N at 2.31 Å and 4 O at 2.33 Å [CdN₂O₄ octahedron, angles 81 to 99°]", "C1": "1 H at 1.08 Å, 1 N at 1.33 Å and 1 C at 1.41 Å (N–C–C 111°)", "C2": "3 C (1 at 1.40, 1 at 1.41 and 1 at 1.46 Å)", "C3": "2 O at 1.26 and 1.28 Å (123° apart) and 1 C at 1.46 Å", "C4": "1 N at 1.34 Å and 2 C at 1.40 and 1.48 Å", "C5": "3 H at 1.09 Å and 1 C at 1.48 Å", "O1 and O2": "1 C at 1.26 to 1.28 Å", "O3": "2 H at 0.98 and 0.99 Å (105° apart) and 1 Cd at 2.33 Å"}, "lowest_mixture_of_other_formulas": [{"formula": "(NH4)2CO3·H2O", "space_group": "Pnma", "share_of_atoms": 0.415, "formation_energy_eV_per_atom": -0.855, "structure_is_from": "OQMD"}, {"formula": "NH4CH2O2N", "space_group": "Ibam", "share_of_atoms": 0.268, "formation_energy_eV_per_atom": -0.731, "structure_is_from": "the Materials Project"}, {"formula": "C", "share_of_atoms": 0.195}, {"formula": "Cd(OH)2", "space_group": "Cm", "share_of_atoms": 0.122, "formation_energy_eV_per_atom": -1.19, "structure_is_from": "the Materials Project"}], "energy_above_that_mixture_meV_per_atom": 132}, "structure": {"cell": {"a": 15.171, "b": 7.017, "c": 7.296, "beta": 111.88}, "sites": [["N", "4i", 0.1376, 0, 0.2799], ["N", "4i", 0.2277, 0, 0.2834], ["H", "4i", 0.0838, 0, 0.5048], ["H", "4i", 0.2389, 0, 0.1521], ["H", "4i", 0.4083, 0, 0.3693], ["H", "8j", 0.0699, 0.3755, 0.4062], ["H", "8j", 0.0878, 0.3288, 0.932], ["H", "8j", 0.1268, 0.1556, 0.8502], ["Cd", "2a", 0, 0, 0], ["C", "4i", 0.1463, 0, 0.4676], ["C", "4i", 0.2426, 0, 0.5934], ["C", "4i", 0.2828, 0, 0.8092], ["C", "4i", 0.2931, 0, 0.4673], ["C", "4i", 0.3958, 0, 0.5068], ["O", "4i", 0.2256, 0, 0.9008], ["O", "4i", 0.3721, 0, 0.8955], ["O", "8j", 0.0677, 0.2146, 0.8469]], "relaxed_in": "r²SCAN+rVV10", "before_relaxation": {"source": "a measured one from the Crystallography Open Database", "space_group": "P-1", "cell": {"a": 7.269, "b": 7.282, "c": 8.299, "alpha": 111.27, "beta": 109.88, "gamma": 91.97}, "sites": [["N", "2i", 0.2769, 0.1302, 0.2725], ["N", "2i", 0.2793, 0.2275, 0.4466], ["H", "2i", 0.0561, 0.6101, 0.8696], ["H", "2i", 0.105, 0.228, 0.847], ["H", "2i", 0.16, 0.038, 0.755], ["H", "2i", 0.1603, 0.71, 0.7968], ["H", "2i", 0.1738, 0.2441, 0.4712], ["H", "2i", 0.3761, 0.4333, 0.7896], ["H", "2i", 0.4112, 0.4689, 0.1762], ["H", "2i", 0.442, 0.6717, 0.1547], ["H", "2i", 0.49, 0.9194, 0.803], ["Cd", "1a", 0, 0, 0], ["C", "2i", 0.1894, 0.7261, 0.4409], ["C", "2i", 0.4092, 0.762, 0.5183], ["C", "2i", 0.4633, 0.2946, 0.576], ["C", "2i", 0.4658, 0.1365, 0.2941], ["C", "2i", 0.4997, 0.4067, 0.7763], ["O", "2i", 0.0993, 0.6418, 0.2672], ["O", "2i", 0.1042, 0.7845, 0.5537], ["O", "2i", 0.1371, 0.7219, 0.8987], ["O", "2i", 0.1612, 0.1294, 0.8559]]}}, "measured": ["The calculation began from the structure of COD 7225338 (Liu et al., RSC Adv., 2016, doi:10.1039/C6RA10989F)."], "notes_on_the_results": {"notes": ["DFT reaches this structure both by itself and after a learned potential has taken the relaxation's first steps. No distortion of lower symmetry was looked for, except any that an order of spins or orbitals brings, so the crystal may be unstable against one.", "The crystal's relaxation began in space group P-1 with 41 atoms in the primitive cell, and ended within 0.03 Å of the higher symmetry of space group C2/m.", "The strongest bonds, judged by their lengths, form separate CdC₁₀O₈N₄H₁₈ groups, and the shortest contact between those is H–O at 1.68 Å. Between atoms other than H it is O–O at 2.66 Å.", "No moments survive from a start with parallel spins.", "The band gap is indirect, from the zone-boundary point k = (1, 0, 0) to a point near k = (0.03, 0.45, −0.5). The least direct gap lies at the zone-boundary point k = (0, 0, 0.5). Here k is in the reciprocal axes of the conventional cell."]}, "run_times": {"relaxation_and_ground_state": ["The learned potential PET-MAD, first guess at the structure, which DFT may not use (41 atoms): 42 s on 4 vCPUs (AMD EPYC).", "r²SCAN+rVV10 single point, 2 runs (41 atoms, 36 k-points, spin-polarised): 11 to 15 s each on 16 vCPUs (Intel Xeon).", "r²SCAN+rVV10 relaxation, 5 runs (41 atoms): from 6 s (3×3×3 k-mesh, 2 steps) to 31 s (3×3×3 k-mesh, 12 steps) on 16 vCPUs, summing to 1.7 min.", "r²SCAN+rVV10 single point with band energies, 3 runs (41 atoms, 36 k-points): from 13 s (bands at 59 k-points) to 23 s (bands at 125 k-points) on 16 vCPUs (Intel Xeon), summing to 51 s.", "Together these used 51 vCPU-minutes."]}}